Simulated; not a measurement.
{"formula": "Cu6GaO8", "space_group": "Fm-3m", "property": "plasma frequency and Fermi velocity", "method": {"name": "r²SCAN", "program": "The DFT code and BoltzTraP2 26.3.1", "known_error": "In our tests on 28 metals, its plasma frequencies missed the measured ones by 13% in the median and were mostly too high, most of all in the magnets Fe and FeSn, at 1.7 and 2.6 times the measured."}, "notes": ["BoltzTraP2 interpolated the bands from 826 irreducible k-points. The sums over the Fermi surface are at 300 K, without spin–orbit coupling, averaged over magnetic domains. The plasma frequency is Drude's, unscreened. All electrons are taken to have one mean free path λ, which isn't calculated. Correlations that make electrons heavier are left out.", "These are the figures of the magnetic order that is given, and can change much with that order.", "The remaining notes are on the crystal's structure and ground state.", "Without a U, r²SCAN can turn an insulating oxide or halide with moments into a metal.", "r²SCAN can give a metal moments that are too large, or that the real one lacks, and can choose the wrong order."], "caution": "Some of these results are doubtful; see the notes after them.", "structure": {"cell": {"a": 9.011}, "sites": [["Cu", "24d", 0, 0.25, 0.25], ["Ga", "4a", 0, 0, 0], ["O", "32f", 0.1386, 0.1386, 0.1386]], "relaxed_in": "r²SCAN", "starting_structure": "a calculated one, made by putting other elements into a structure from the Materials Project or the Crystallography Open Database and relaxing it with the learned potential PET-OMat"}, "values": {"plasma_frequency_eV": 0.59, "rms_fermi_velocity_1e5_m_per_s": 1.98, "resistivity_times_mean_free_path_1e-16_ohm_m2": 311, "spin_polarisation_of_current_percent": -99}, "ground_state": {"method": "r²SCAN", "program": "dft", "energy_above_hull_meV_per_atom": 68, "magnetic_order": "ferrimagnetic", "kind_of_order_is_decided_in_this_method": false}, "notes_on_the_results": {"notes": ["The mean plasma frequency is 0.04 eV for the majority spin and 0.58 eV for the minority spin, which add in squares. In these sums the two spins have 0.00 and 0.04 states per eV and atom. With one relaxation time, the current's spin polarisation is 99%, in favour of the minority spin.", "In this method it has few carriers, whose number rests on a slight overlap of the bands, so these figures are only rough.", "The remaining notes are on the crystal's structure and ground state.", "The magnetic order is undecided, since most of the net moment is that of Cu spins, alone or in chains or layers, on which the other spins' couplings largely cancel, and no order was obtained that differs only in that these alternate.", "In its magnetic order, a distortion strains the crystal by up to 2.1% and shifts atoms by up to 0.08 Å, which is averaged out in the structure that is given."]}, "run_times": {"this_property": ["r²SCAN single point with band energies, 6 runs (15 atoms, 8×8×8 k-mesh, spin-polarised): from 37 s (bands at 113 k-points) to 69 s (bands at 413 k-points) on 16 vCPUs (AMD EPYC), summing to 5.3 min.", "BoltzTraP2, band interpolation and Boltzmann transport, 3 runs (15 atoms): from 3 s (6 bands, 113 irreducible k-points) to 6 s (7 bands, 826 irreducible k-points) on 4 vCPUs (AMD EPYC), summing to 13 s.", "Together these used 86 vCPU-minutes."]}}